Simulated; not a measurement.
{"formula": "CdRhPuO6", "space_group": "P-31c", "property": "electric field gradients and quadrupole couplings", "method": {"name": "r²SCAN+U (U = 1 eV on Pu)", "program": "dft", "known_error": "In our tests on 74 crystals, none a known magnet or with a U, 83 quadrupole couplings lay typically 10% from the measured ones, but small ones can be far off, and in four salts with nearly degenerate d orbitals Fe's Mössbauer splittings were mostly 1.6 to 3 times too large."}, "notes": ["The gradients are for atoms at rest. Vzz is the tensor's principal value of largest size. A coupling is the size of eQVzz/h, for the isotope's tabulated quadrupole moment Q (Stone, IAEA, INDC(NDS)-0833, 2021).", "Spin–orbit coupling is left out, which can move the gradients at and beside Pu. In our tests it moved some heavy elements' by next to nothing, and Bi's in Bi₂Se₃ by over half.", "The gradients are those of the magnetic state, whose order, uneven filling of the orbitals or slight distortion can give a site a gradient or an asymmetry that the structure's symmetry forbids. Where it makes a site's atoms differ, the largest is given. An NQR line leaves out the hyperfine field of that order, which would split it.", "The remaining notes are on the crystal's structure and ground state.", "r²SCAN+U can choose the wrong magnetic order, or give one to a crystal that really has none."], "caution": "The crystal's structure or ground state is in some doubt; see the notes after the results.", "structure": {"cell": {"a": 5.194, "c": 9.965}, "sites": [["Cd", "2b", 0, 0, 0], ["Rh", "2c", "1/3", "2/3", 0.25], ["Pu", "2d", "2/3", "1/3", 0.25], ["O", "12i", 0.0034, 0.3528, 0.138]], "relaxed_in": "r²SCAN+U (U = 1 eV on Pu)", "starting_structure": "a calculated one from the Alexandria database"}, "values": {"sites": {"Cd": {"Vzz_1e21_V_per_m2": -3.03, "asymmetry": 0.0}, "Rh": {"Vzz_1e21_V_per_m2": -3.56, "asymmetry": 0.0}, "Pu": {"Vzz_1e21_V_per_m2": null}, "O": {"Vzz_1e21_V_per_m2": -7.71, "asymmetry": 0.58, "Vzz_axis": "at 88° to its shortest bond (to Rh)", "isotope": "17O", "quadrupole_coupling_size_MHz": 4.77, "highest_NQR_line_MHz": 1.35}}}, "ground_state": {"method": "r²SCAN+U", "program": "dft", "energy_above_hull_meV_per_atom": 125, "magnetic_order": "antiferromagnetic"}, "notes_on_the_results": {"notes": ["In 10²¹ V/m², Vzz comes out as +11.9 (asymmetry 0.00) at Pu. That isn't given as a value, since the f shell may be partly filled, and this calculation can't be relied on for which of its orbitals are filled.", "By Löwdin's projections, O's p orbital along the axis of Vzz holds 1.69 electrons, and the two across it 1.53 each on average. These counts move charge from anions to cations, so they compare only between sites with like neighbours, and to about 0.03 electron. In our tests an imbalance of under 0.2 electron followed the gradient poorly.", "The remaining notes are on the crystal's structure and ground state.", "The ground state's moments on plutonium are the spins alone, without the orbital moments that spin–orbit coupling brings. The real moments on plutonium, and their order, may be quite different, or they may vanish.", "The electrons with a U may settle in several states, and this is the lowest that a search found in this cell."]}, "run_times": {"this_property": ["r²SCAN+U single point with electric field gradients (18 atoms, 196 k-points, spin-polarised): 63 s on 16 vCPUs (Intel Xeon).", "r²SCAN+U single point (18 atoms, 196 k-points, spin-polarised): 69 s on 16 vCPUs (Intel Xeon).", "Together these used 35 vCPU-minutes."]}}